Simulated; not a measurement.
{"property": "capture of carriers at a defect's level", "host": "β-Ga₂O₃", "formula": "Ga2O3", "space_group": "C2/m", "defect": "N on a site of O next to Si on a site of Ga", "symbol": "N_O–Si_Ga", "level": "(+1/0)", "lies_on": "site 1 of Ga's 2 kinds (4 O at a mean 1.84 Å in the crystal) and site 3 of O's 3 kinds (3 Ga at a mean 1.87 Å in the crystal)", "method": "Every value is calculated by DFT, and not measured, in our plane-wave PAW DFT code. Each is under its method's name: the screened hybrid HSE06; DD-r²SCAN, which is r²SCAN with a share of 1/ε∞ = 0.265 of unscreened exact exchange; the middle-range hybrid HISS; or plain r²SCAN, whose gap is too narrow. The cell has 170 sites, on r²SCAN's lattice, with one mean-value k-point and smooth cutoffs centred on 510 eV (HSE06 and HISS) and 540 eV (DD-r²SCAN and r²SCAN). Each charge's start came from a search of many sites, shapes and spins in r²SCAN and HSE06, on an earlier build. HSE06 relaxed those starts. To find two states that a downhill path joins, one charge's structure is then given the other charge and relaxed. Each method relaxed both states at those spins, and followed each along the line through the minima, with closed shells kept unpolarised. Lower electronic states were searched for at both minima's structures, and not at the other points. The points take a looser SCF tolerance than the default, which moved a test's energy by under 0.2 meV. Where the carrier leaves its orbital on the defect, the difference of the two curves is extended as a straight line. Levels have Kumagai and Oba's correction (Phys. Rev. B 89, 195205), and count from that method's own band edges. The ions beyond the cell are added, as a second vibration that a point charge displaces, to the relaxation energies, Huang–Rhys factors, light, barriers and cross-sections. Cross-sections follow Alkauskas, Yan and Van de Walle (Phys. Rev. B 90, 075202), on each method's anharmonic curves. All take HSE06's electron–phonon coupling with the bands within 26 meV of the edge, uncorrected for the cell's charge, and a point charge's Sommerfeld factor at HSE06's harmonic mean mass. That analysis is by our own code. There is no spin–orbit coupling, dispersion term, vibrational entropy or narrowing of the gap by vibrations.", "lab_check": {"result": "This kind missed most of the marks that were set before it was compared with measurements. Only its levels passed. The figures are HSE06's, mostly for Si, Ge and GaN, and no gate oxide or silicon nitride was checked.", "levels": "Passed in HSE06 and DD-r²SCAN, and missed in the other two. 55 of 57 were found, and missed by 0.13 eV on average (10% of the gap), and by up to 0.67. DD-r²SCAN's missed by 0.13, HISS's by 0.18 and r²SCAN's by 0.28. Differences within a host missed by 0.14 eV, which is 90% of their mean size, though those over 0.2 eV had the right sign in 93% of pairs. The only three in oxides (Ga₂O₃ and ZnO) were all about 0.4 eV too shallow (34 to 71% of their depth). HSE06's gaps of GaN and AlN are 8% too narrow, and the other hybrids' 5 to 16% too wide. Oxides' gaps may be further off.", "relaxation_energies": "Missed. 20 were too large by 0.17 eV on average (53% of the measured mean), as an offset and not a factor, and the other hybrids' were larger still. In GaN about 0.07 eV of that comes from how the measured ones are defined. Changes within a host were good to 28%, and those over 0.1 eV had the right sign in 96% of pairs. Ten phonon energies were 37% too low, largely as they leave out the ions beyond the cell.", "light": "Missed. All 16 energies were too low, by 0.45 eV on average (17%; DD-r²SCAN's missed by 12% and HISS's by 11%) and by up to 1.3 in ZnO, though changes over 0.2 eV within a host all had the right sign. Ten widths in GaN were within 11% on average, but their order was unreliable.", "cross_sections": "Missed badly. 30 of 44 got a value. The 16 that release under three times their relaxation energy were off by a median factor of 10, and by up to 10⁵. The other 14 were off by a median factor of about 6,000, and by up to 10¹⁰ or more, nearly all too low, as were all 7 at attractive centres.", "barriers": "Missed. The cross-sections' own had a value for only 11, which missed by 0.02 eV on average, or as much as their size. Of the 16 classical barriers on the curves, 8 were under 0.1 eV, and the rest were 0.12 to 2.3 eV. So a high barrier or a small cross-section here doesn't show that the real capture is slow."}, "known_error": "A random sample, of 69 levels of 25 defects, was repeated in HSE06 in a cell about twice as large, at one k-point. In gaps over 2 eV the levels moved by 0.3% of the gap on average, the relaxation energies by 1.5% of their mean and the barriers by 5% of theirs. In narrower gaps those were 1.3%, 7% and 27%, the last mostly in a few cases. Cross-sections typically moved under twofold, but at worst by over 10⁵ (in Ge). By the later, fuller set of those repeats, about one in nine distances between the minima, and one in seven Huang–Rhys factors, moved by 10% or more. Searching 26 crossings in all coordinates changed their barriers by about 20% of their mean, and lowered 5 by over 0.1 eV. In a small cell, VASP's HSE06 repeated 172 sums of the two relaxation energies to 0.3% of their mean in the wider gaps, and to 0.5% in the narrower. In one more it ended in another electronic state, and was 55% higher. A barrier that rests on an extended curve is rough. Searching 61 defects again, with three times the random moves, found a lower state at 7 of their 183 stable charges (4%).", "definitions": "Q is the mass-weighted distance along the straight line from the higher charge's minimum (x = 0) to the lower's (x = 1). A charge's relaxation energy is its energy at the other's structure above its own minimum. Its phonon energy is from the cell's curvature along Q about that minimum, and its Huang–Rhys factor counts the phonons in its relaxation. A barrier on the curves is the least classical energy at which the two states meet, with the carrier at its band's edge. Tunnelling or a crossing off the line can make a real activation energy far lower, and a repulsive centre's field adds to it. Marcus's is (released − λ)²/4λ, for the mean relaxation energy λ, where the two are within twofold. A capture is inverted if it releases more than the final charge's relaxation energy. Light's energies are vertical ones, between the level and that band's edge. They're given where they lie in the gap and both charges keep the carrier on the defect, and don't show that it glows. A width is at half height, for a Gaussian. It takes one vibration along the line for all those in the cell, and so is narrower than they would give wherever soft and stiff ones both take part. A cross-section is for direct capture by many phonons alone, into one final structure, and is the coefficient over √(3kT/m), with the density-of-states mass. It leaves out capture through excited or hydrogen-like states, other vibrations, Auger capture and light, so a real one can be far larger. The carrier is taken to be in its band, though many oxides trap holes by themselves. A host's atom between the sites, with an empty site beside it, has sometimes just swung aside by about 1 Å, with its bonds whole. A small v is a vacancy.", "notes_with_values_in_HSE06_unless_they_name_another_method": ["In this host HSE06 traps a hole with no defect, about 0.24 eV from its band's edge. So a defect binds one only by as much as its level is deeper than that.", "Some of these results are doubtful; see the notes after them."], "band_gap_eV": {"HSE06": 4.21, "DD-r²SCAN": 5.54, "HISS": 5.39, "r²SCAN": 3.02}, "level_above_valence_band_eV": {"HSE06": 2.08, "DD-r²SCAN": 2.94, "HISS": 2.8, "r²SCAN": 1.3}, "distance_between_the_minima_u½Å": {"HSE06": 1.94, "DD-r²SCAN": 1.96, "HISS": 1.99, "r²SCAN": 1.88}, "longest_move_of_an_atom_Å": {"HSE06": 0.18, "DD-r²SCAN": 0.16, "HISS": 0.16, "r²SCAN": 0.18}, "part_of_each_relaxation_energy_from_ions_beyond_the_cell_eV": 0.3, "states": [{"charge": 1, "net_spin_μB": 1, "structure_in_HSE06": "One N lies on a 3-fold site of O, with 1 Si at 1.75 Å and 2 Ga at 1.92 to 2.03 Å. One Si lies on a 4-fold site of Ga, with 3 O at 1.64 to 1.65 Å and 1 N at 1.75 Å. Those two atoms are 1.75 Å apart.", "relaxation_energy_eV": {"HSE06": 1.17, "DD-r²SCAN": 1.25, "HISS": 1.28, "r²SCAN": 1.05}, "phonon_energy_meV": {"HSE06": 44, "DD-r²SCAN": 45, "HISS": 45, "r²SCAN": 43}, "Huang_Rhys_factor": {"HSE06": 24.0, "DD-r²SCAN": 25.0, "HISS": 26.0, "r²SCAN": 21.0}}, {"charge": 0, "net_spin_μB": 0, "structure_in_HSE06": "One N lies on a 3-fold site of O, with 1 Si at 1.66 Å and 2 Ga at 1.84 to 1.90 Å. One Si lies on a 4-fold site of Ga, with 1 N at 1.66 Å and 3 O at 1.67 to 1.69 Å. Those two atoms are 1.66 Å apart.", "relaxation_energy_eV": {"HSE06": 1.23, "DD-r²SCAN": 1.29, "HISS": 1.32, "r²SCAN": 1.14}, "phonon_energy_meV": {"HSE06": 47, "DD-r²SCAN": 48, "HISS": 48, "r²SCAN": 46}, "Huang_Rhys_factor": {"HSE06": 24.0, "DD-r²SCAN": 24.0, "HISS": 25.0, "r²SCAN": 22.0}}], "electron_capture": {"reaction": "N_O–Si_Ga(+1) + e⁻ → N_O–Si_Ga(0)", "centre": "attractive", "energy_released_eV": {"HSE06": 2.13, "DD-r²SCAN": 2.6, "HISS": 2.59, "r²SCAN": 1.72}, "barrier_on_the_curves_eV": {"r²SCAN": 0.08}, "Marcus's_barrier_eV": {"HSE06": 0.18, "DD-r²SCAN": 0.35, "HISS": 0.32, "r²SCAN": 0.09}, "emitted_light_eV": {"HSE06": 0.9, "DD-r²SCAN": 1.31, "HISS": 1.27, "r²SCAN": 0.58}, "its_width_at_0_K_eV": {"HSE06": 0.6, "DD-r²SCAN": 0.62, "HISS": 0.63}, "absorbed_light_that_frees_the_carrier_eV": {"HSE06": 3.3, "DD-r²SCAN": 3.85, "HISS": 3.88, "r²SCAN": 2.77}, "doubts_on_the_cross_section": "An attractive centre often captures much faster through its hydrogen-like states.", "direct_multiphonon_cross_section_at_300_K_cm²": {"HSE06": 4.5e-18, "DD-r²SCAN": 1.1e-19, "HISS": 2.1e-19, "r²SCAN": 3.5e-17}, "its_range_among_the_hybrids_in_decades": 1.6, "in_HSE06": {"coupling_eV_per_u½Å": 0.0025, "coupling_taken_at": "N_O–Si_Ga(0)", "Sommerfeld_factor_at_300_K": 7.7, "coefficient_at_300_K_cm³_per_s": 1e-10, "cross_section_cm²": {"150 K": 4.1e-18, "450 K": 6.3e-18}, "its_activation_energy_near_300_K_eV": 0.02}}, "hole_capture": {"reaction": "N_O–Si_Ga(0) + h⁺ → N_O–Si_Ga(+1)", "centre": "neutral", "energy_released_eV": {"HSE06": 2.08, "DD-r²SCAN": 2.94, "HISS": 2.8, "r²SCAN": 1.3}, "barrier_rests_on_an_extended_curve_in": "r²SCAN", "barrier_on_the_curves_eV": {"r²SCAN": 0.02}, "Marcus's_barrier_eV": {"HSE06": 0.16, "DD-r²SCAN": 0.55, "HISS": 0.43, "r²SCAN": 0.01}, "emitted_light_eV": {"HSE06": 0.91, "DD-r²SCAN": 1.69, "HISS": 1.51, "r²SCAN": 0.25}, "its_width_at_0_K_eV": {"HSE06": 0.58, "DD-r²SCAN": 0.6, "HISS": 0.61}, "absorbed_light_that_frees_the_carrier_eV": {"HSE06": 3.31, "DD-r²SCAN": 4.23, "HISS": 4.12, "r²SCAN": 2.44}, "direct_multiphonon_cross_section_at_300_K_cm²": {"HSE06": 2.6e-17, "DD-r²SCAN": 4.9e-21, "HISS": 8e-20, "r²SCAN": 1.5e-15}, "its_range_among_the_hybrids_in_decades": 3.7, "in_HSE06": {"coupling_eV_per_u½Å": 0.012, "coupling_taken_at": "N_O–Si_Ga(+1)", "Sommerfeld_factor_at_300_K": 1.0, "coefficient_at_300_K_cm³_per_s": 1.6e-10, "cross_section_cm²": {"150 K": 1.9e-17, "450 K": 4.6e-17}, "its_activation_energy_near_300_K_eV": 0.03}}, "agreement_between_methods": {"the_level_lies": {"in the gap's lower half": "HSE06 and r²SCAN", "in the gap's upper half": "DD-r²SCAN and HISS"}, "the_lower_barrier_on_the_curves_is": {"neither, within 0.05 eV or both too high": "HSE06", "the electron's": "DD-r²SCAN and HISS", "the hole's": "r²SCAN"}, "the_electron's_capture_is": {"inverted": "HSE06, DD-r²SCAN, HISS and r²SCAN"}, "the_hole's_capture_is": {"inverted": "HSE06, DD-r²SCAN, HISS and r²SCAN"}, "range_of_λ_among_the_hybrids_as_percent_of_its_mean": 8}, "atoms_in_HSE06": {"orbital_that_takes_the_carrier": "By Löwdin's projections at x = 0.5 and one k-point, which can make like atoms differ, it has 75% on N1 (mostly p), and 1% on the half of the atoms that is furthest from the defect.", "bonds_and_near_distances_that_change_most_Å_from_+1_to_0": ["Ga2–N1 2.026 → 1.900", "N1–Si1 1.749 → 1.659", "Ga1–N1 1.916 → 1.838", "Ga2–O6 1.990 → 2.056", "Ga2–O5 2.084 → 2.137", "Ga3–O7 2.055 → 2.107"], "columns": "atom | place at x = 0, in Å from the defect's middle | move to x = 1, in Å | moments at x = 0 and 1, in μB | Bader charges likewise", "nearest_atoms": ["N1 | 0.47 0.72 0.15 | 0.03 -0.01 0.01 | 0.75 0.00 | -1.40 -1.97", "Si1 | -0.47 -0.72 -0.15 | 0.07 0.08 0.02 | 0.05 0.00 | 3.26 3.25", "O1 | -0.87 -0.68 -1.74 | -0.02 -0.02 0.00 | 0.02 0.00 | -1.53 -1.53", "O2 | 0.42 -2.07 0.11 | 0.02 0.01 0.00 | 0.00 0.00 | -1.52 -1.51", "O3 | -1.69 -0.70 0.97 | -0.01 -0.01 0.00 | 0.01 0.00 | -1.54 -1.53", "Ga1 | -0.48 2.35 -0.13 | 0.07 -0.07 0.02 | 0.02 0.00 | 1.93 1.91", "Ga2 | 2.47 0.84 0.49 | -0.09 -0.01 -0.04 | 0.02 0.00 | 2.01 1.99", "O4 | -0.02 0.86 2.78 | -0.03 0.01 0.17 | 0.05 0.00 | -1.32 -1.34", "O5 | 2.29 2.37 1.90 | 0.00 0.03 0.01 | 0.00 0.00 | -1.34 -1.35", "Ga3 | -0.57 0.88 -3.07 | 0.01 -0.01 0.05 | 0.00 0.00 | 2.06 2.05", "O6 | 4.34 0.85 1.17 | -0.04 0.00 0.00 | 0.00 0.00 | -1.34 -1.34", "O7 | -0.40 2.37 -4.47 | 0.00 0.01 0.00 | 0.00 0.00 | -1.35 -1.35"]}, "curves_in_HSE06": {"columns": "x | Q in u½Å | the cell's energy in eV above its own minimum, of N_O–Si_Ga(+1) | of N_O–Si_Ga(0). Brackets mark a point that the curve leaves out, as one charge's electrons are changing their state there or before it, and a dash one that wasn't obtained.", "points": ["-1.78 | -3.46 | 2.594 | (5.848)", "-1.30 | -2.52 | 1.395 | (4.327)", "-0.84 | -1.64 | 0.596 | 2.963", "-0.40 | -0.78 | 0.138 | 1.786", "0.00 | 0.00 | 0.000 | 0.931", "0.25 | 0.48 | 0.054 | 0.532", "0.50 | 0.97 | 0.216 | 0.240", "0.75 | 1.45 | 0.488 | 0.061", "1.00 | 1.94 | 0.871 | 0.000", "1.38 | 2.68 | 1.664 | 0.146", "1.77 | 3.43 | (2.671) | 0.610", "2.15 | 4.17 | – | 1.411", "2.55 | 4.94 | – | 2.614"]}, "host_crystal": {"primitive_cell_Å": ["0.0000 3.0398 0.0000", "-1.3888 0.0000 5.6410", "6.1283 -1.5199 0.0022"], "supercell_matrix": [[-2, -2, -1], [-4, 1, 0], [1, -1, -2]], "nearest_image_Å": 12.6, "means_over_directions_in_r²SCAN": {"optical_permittivity": 3.78, "static_permittivity": 11.0, "mean_longitudinal_optical_phonon_meV": 80}, "masses_of_one_band_and_valley_in_HSE06": {"electron": {"density_of_states": 0.27, "harmonic_mean": 0.27}, "hole": {"density_of_states": 3.7, "harmonic_mean": 3.6}}}, "notes_on_the_results": {"notes_with_values_in_HSE06_unless_they_name_another_method": ["This N_O–Si_Ga(0) lies 0.16 eV above the lowest that was found at that charge, which lies on site 1 of Ga's 2 kinds (4 O at a mean 1.84 Å in the crystal) and site 2 of O's 3 kinds (4 Ga at a mean 2.01 Å in the crystal). The level between the two charges' lowest states, which needs a change of site, is at 1.92 eV from the valence band's edge.", "In the search for starts this pair at +1 lay above its separated parts at every Fermi level, so there it isn't bound, and would last only while they can't move."]}, "run_times": ["HSE06 relaxation and search for lower electronic states in our DFT code, 4 runs (170 atoms): 22 to 39 s each on one H100.", "HSE06 in our DFT code: both charges' relaxations, the points of both curves, and the searches for lower electronic states (170 atoms): 209 s on one H100.", "HSE06 relaxation of the perfect supercell, and band edges in the primitive cell, in our DFT code (170 atoms): 19 s on one H200.", "HSE06 electron–phonon couplings with the band edges in our DFT code (170 atoms): 159 s on one H100.", "DD-r²SCAN in our DFT code: both charges' relaxations, the points of both curves, and the searches for lower electronic states (170 atoms): 233 s on one H100.", "DD-r²SCAN relaxation of the perfect supercell, and band edges in the primitive cell, in our DFT code (170 atoms): 17 s on one H200.", "HISS in our DFT code: both charges' relaxations, the points of both curves, and the searches for lower electronic states (170 atoms): 253 s on one H100.", "HISS relaxation of the perfect supercell, and band edges in the primitive cell, in our DFT code (170 atoms): 51 s on one H200.", "r²SCAN in our DFT code: both charges' relaxations, the points of both curves, and the searches for lower electronic states (170 atoms): 757 s on 32 vCPUs (Intel Xeon 6975P-C).", "r²SCAN relaxation of the perfect supercell, and band edges in the primitive cell, in our DFT code (170 atoms): 20 s on 32 vCPUs (AMD EPYC)."]}